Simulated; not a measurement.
{"formula": "SrMg2In4", "space_group": "I4/mmm", "property": "plasma frequency and Fermi velocity", "method": {"name": "r²SCAN", "program": "The DFT code and BoltzTraP2 26.3.1", "known_error": "In our tests on 28 metals, its plasma frequencies missed the measured ones by 13% in the median and were mostly too high, most of all in the magnets Fe and FeSn, at 1.7 and 2.6 times the measured."}, "notes": ["BoltzTraP2 interpolated the bands from 707 irreducible k-points. The sums over the Fermi surface are at 300 K, without spin–orbit coupling. The plasma frequency is Drude's, unscreened. All electrons are taken to have one mean free path λ, which isn't calculated. Correlations that make electrons heavier are left out."], "values": {"plasma_frequency_eV": 5.61, "rms_fermi_velocity_1e5_m_per_s": 9.0, "resistivity_times_mean_free_path_1e-16_ohm_m2": 14.9, "lowest_plasma_frequency_eV": 5.52, "highest_plasma_frequency_eV": 5.66, "resistivity_times_mean_free_path_along_best_axis_1e-16_ohm_m2": 14.9, "resistivity_times_mean_free_path_along_worst_axis_1e-16_ohm_m2": 14.9}, "structure": {"cell": {"a": 7.902, "c": 5.819}, "sites": [["Sr", "2a", 0, 0, 0], ["Mg", "4d", 0, 0.5, 0.25], ["In", "8h", 0.3047, 0.3047, 0]], "relaxed_in": "r²SCAN", "starting_structure": "a calculated one from the Alexandria database"}, "ground_state": {"method": "r²SCAN", "program": "dft", "energy_above_hull_meV_per_atom": 62, "magnetic_order": "none"}, "notes_on_the_results": {"notes": ["The plasma frequency is 5.66 eV in the ab plane and 5.52 along c, with a root mean square of 5.61. On their own k-mesh, these sums have 0.39 states per eV and atom at the Fermi level."]}, "run_times": {"this_property": ["r²SCAN single point with band energies, 2 runs (7 atoms, 256 k-points): 11 s (bands at 59 k-points) and 16 s (bands at 126 k-points) on 4 vCPUs (AMD EPYC).", "r²SCAN single point with band energies, 5 runs (7 atoms, 256 k-points): from 8 s (bands at 349 k-points) to 18 s (bands at 707 k-points) on 16 vCPUs (AMD EPYC), summing to 56 s.", "BoltzTraP2, band interpolation and Boltzmann transport, 4 runs (7 atoms, 5 bands): from 10 s (59 irreducible k-points) to 17 s (707 irreducible k-points) on 4 vCPUs (AMD EPYC), summing to 54 s.", "Together these used 20 vCPU-minutes."]}}